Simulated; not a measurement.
{"formula": "Ta4Ru5Sn", "space_group": "P4/mmm", "property": "orbital make-up of the electronic states", "method": {"name": "r²SCAN, with Löwdin's projections of the states", "program": "our DFT code", "known_error": "In our tests on 61 crystals, our DFT code and VASP agreed within 0.05 eV on a centre and 1 point on a share nine times in ten, but another choice of orbitals often changes a share by 10 to 60% of itself, and typically moves a centre by 0.1 eV, or by 0.3 for an early metal's d and 0.7 for a metal's p."}, "notes": ["Our DFT code projects the states on free atoms' orbitals, made orthogonal by Löwdin's method, and our own script averages over energy, so counts and shares are approximate.", "A shell's centre is the mean energy of the middle 80% of its filled states, over all its element's atoms, and its marks are the means around their 10% and 90% points. Its count includes its share of the bonds, so a formally empty shell has one too.", "Energies are from the Fermi level, and states are counted down to −12 eV, or −17 for Ta 5d, Sn 5s and Sn 5p. A shell may have gaps between its marks, so its centre is a mean and needn't be a level. Weight in a distant band can pull a mark far out, and the centre too.", "Densities of states are of both spins, and are converged to about 5%, except beside narrow peaks and in dips. Those at the Fermi level are averaged over about 0.1 eV, so beside a steep edge they take in its tail.", "The rest of the states lies in shells that aren't named, such as most elements' outer s, or in no orbital, as between the atoms. Most metals' empty p shells aren't projected on, so their neighbours' counts and shares take in part of that weight.", "These states are calculated without spin–orbit coupling, which would split Sn 5p and Ta 5d.", "The remaining notes are on the crystal's structure and ground state.", "The magnetic orders were compared without spin–orbit coupling, which is strong on Ru, and can change which is lowest."], "caution": "The crystal's structure or ground state is in some doubt; see the notes after the results.", "structure": {"cell": {"a": 3.212, "c": 15.42}, "sites": [["Ta", "2g", 0, 0, 0.0995], ["Ta", "2g", 0, 0, 0.298], ["Ru", "1c", 0.5, 0.5, 0], ["Ru", "2h", 0.5, 0.5, 0.1989], ["Ru", "2h", 0.5, 0.5, 0.3959], ["Sn", "1b", 0, 0, 0.5]], "relaxed_in": "r²SCAN", "starting_structure": "a calculated one from the Alexandria database"}, "values": {"filled_shells": {"Ta 5d": {"electrons_per_atom": 3.8, "centre_eV": -3.67, "lower_mark_eV": -5.7, "upper_mark_eV": -0.9}, "Ru 4d": {"electrons_per_atom": 7.4, "centre_eV": -3.53, "lower_mark_eV": -5.6, "upper_mark_eV": -1.6}, "Sn 5s": {"electrons_per_atom": 1.2, "centre_eV": -9.34, "lower_mark_eV": -11.4, "upper_mark_eV": -4.2}, "Sn 5p": {"electrons_per_atom": 2.6, "centre_eV": -4.99, "lower_mark_eV": -8.3, "upper_mark_eV": -2.1}}, "states_at_the_fermi_level_per_eV_per_atom": 0.8, "mean_states_per_eV_per_atom_in_ranges_from_the_fermi_level": {"−1.5 to 0 eV": 0.37, "−0.3 to 0 eV": 0.7, "0 to 0.3 eV": 1.04, "0 to 1.5 eV": 1.23}, "shares_at_the_fermi_level_percent": {"Ta 5d": 50, "Ru 4d": 41, "Sn 5p": 2, "Sn 5s": 1, "the rest": 7}, "states_at_the_fermi_level_per_eV_per_atom_of_its_element": {"Ta 5d": 0.99, "Ru 4d": 0.65, "Sn 5s": 0.086, "Sn 5p": 0.16}}, "ground_state": {"method": "r²SCAN", "program": "our DFT code", "energy_above_hull_meV_per_atom": 105, "magnetic_order": "ferromagnetic", "kind_of_order_is_decided_in_this_method": false}, "notes_on_the_results": {"notes": ["Within 1.5 eV of the Fermi level the density of states, per eV and atom and averaged over about 0.1 eV, is highest (1.46) at +0.40 eV. Within 1.5 eV of the Fermi level it is lowest (0.19) at −1.05 eV.", "The remaining notes are on the crystal's structure and ground state.", "The magnetic order is undecided, since the lowest states are too close to rank with confidence. DFT often gives a metal weak moments that the real one lacks, so this one's may not be real."]}, "run_times": {"this_property": ["Our DFT code, r²SCAN single point with density of states (10 atoms, 363 k-points, 2,000-point k-mesh for the density of states, spin-polarised): 37 s on 16 vCPUs (AMD EPYC)."]}}